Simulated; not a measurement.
{"formula": "ZnSeO3", "space_group": "Pbca", "property": "relaxed structure and ground state", "method": {"name": "BLYP", "program": "dft", "in_general": "The crystal is relaxed with density functional theory in a plane-wave PAW code, using BLYP, a GGA functional, with spin. DFT starts from a learned potential's guess (PET-MAD or PET-OMat) where that lies near the starting structure, and from the starting structure too where the guess goes far. A few collinear magnetic orders are tried wherever a moment survives, and the relaxation keeps the starting symmetry unless such an order lowers it. All this is at 0 K, for perfectly ordered crystals, without zero-point energy, spin–orbit coupling, a Hubbard U or long-range dispersion forces."}, "structure": {"cell": {"a": 7.265, "b": 11.723, "c": 7.826}, "sites": [["Zn", "8c", 0.0991, 0.0992, 0.0981], ["Se", "8c", 0.1342, 0.1364, 0.5249], ["O", "8c", -0.0287, 0.5916, 0.1608], ["O", "8c", 0.1538, 0.5617, 0.5165], ["O", "8c", 0.2114, 0.2273, 0.9755]], "relaxed_in": "BLYP", "starting_structure": "a measured one from the Crystallography Open Database", "before_relaxation": {"space_group": "Pbca", "cell": {"a": 6.225, "b": 11.976, "c": 7.188}, "sites": [["Zn", "8c", 0.1352, 0.0957, 0.1074], ["Se", "8c", 0.1118, 0.1425, 0.5445], ["O", "8c", 0.0154, 0.5932, 0.1518], ["O", "8c", 0.1602, 0.5655, 0.5311], ["O", "8c", 0.202, 0.234, 0.9657]]}}, "values": {"volume_Å3_per_atom": 16.66, "density_g_per_cm3": 3.83, "formation_energy_eV_per_atom": -1.077, "band_gap_eV": 3.92, "least_direct_gap_eV": 3.92, "magnetic_order": "none"}, "measured": ["Measured at an unlisted temperature: a = 6.225 Å, b = 11.976 Å and c = 7.188 Å (Bensch and Günter, Zeitschrift für Kristallographie 174, 291, 1986; COD 9017370). The relaxed volume is 24.4% larger. In the measured cell, the relaxed fractional coordinates put every atom within 0.29 Å of its measured place. One Se atom's 3 nearest O in the measured crystal lie at a mean of 1.70 Å, and in the relaxed one the same atoms lie at a mean of 1.74 Å. Either the calculation or the measurement may be at fault, since published coordinates are often much less sure than the cell."], "notes_on_the_results": {"notes": ["Relaxed ZnSeO₃: space group Pbca, 40 atoms in the primitive cell, 16.66 Å³ per atom, 3.83 g/cm³", "Neighbours: Zn has 4 O (2 at 1.96, 1 at 2.03 and 1 at 2.09 Å) [ZnO₄, with angles of 81 to 128°]. Se has 3 O (1 at 1.72, 1 at 1.74 and 1 at 1.77 Å) [SeO₃ trigonal pyramid]. O1 has 1 Se at 1.72 Å and 1 Zn at 1.96 Å (Se–O–Zn 133°). O2 has 1 Se at 1.77 Å and 2 Zn at 2.03 and 2.09 Å. O3 has 1 Se at 1.74 Å and 1 Zn at 1.96 Å (Se–O–Zn 117°). The shortest Zn–Zn distance is 3.14 Å.", "Formation energy: −1.077 eV per atom, from hcp Zn (space group P6_3/mmc), trigonal Se (space group P3_121) and O₂ molecules.", "Magnetism: no moments survive from a start with parallel spins.", "Band gap (BLYP): 3.92 eV, direct, at a point near k = (0.17, 0, 0.36). Here k is in the reciprocal axes of the conventional cell."]}, "run_times": {"this_calculation": ["The learned potential PET-MAD, first guess at the structure, which DFT may not use (40 atoms): 11 s on 4 vCPUs (Intel Xeon).", "BLYP single point (40 atoms, 18 k-points, spin-polarised): 60 s on 4 vCPUs (Intel Xeon).", "BLYP single point (40 atoms, 72 k-points): 11 s on 16 vCPUs (AMD EPYC).", "BLYP relaxation, 2 runs (40 atoms, 18 k-points): 10 s (2 steps) and 31 s (12 steps) on 16 vCPUs (AMD EPYC).", "BLYP single point with band energies, 2 runs (40 atoms, 18 k-points): 21 s (bands at 26 k-points) and 38 s (bands at 55 k-points) on 16 vCPUs (Intel Xeon).", "Together these used 34 vCPU-minutes."]}}